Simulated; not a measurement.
{"formula": "Ni5Pd4", "space_group": "I4/mmm", "property": "band gap", "method": {"name": "HSE06, without phonons or spin–orbit coupling", "program": "dft", "known_error": "In our tests HSE06 closed several narrow gaps, of up to 0.3 eV, and an optical one of 0.75 eV. A zero can also be false where the real crystal has a lower symmetry."}, "notes": ["The remaining notes are on the crystal's structure and ground state.", "r²SCAN can give a metal moments that are too large, or that the real one lacks, and can choose the wrong order."], "structure": {"cell": {"a": 7.818, "c": 3.725}, "sites": [["Ni", "2a", 0, 0, 0], ["Ni", "8h", 0.3399, 0.3399, 0], ["Pd", "8i", 0.3204, 0, 0]], "relaxed_in": "r²SCAN", "starting_structure": "a calculated one from the Alexandria database"}, "values": {"band_gap_eV": 0.0}, "ground_state": {"method": "r²SCAN", "program": "dft", "energy_above_hull_meV_per_atom": 31, "band_gap_eV": 0.0, "magnetic_order": "ferromagnetic"}, "notes_on_the_results": {"notes": ["Neither spin has a gap at the Fermi level in HSE06."]}, "run_times": {"this_property": ["HSE06 single point with band energies (9 atoms, 192 k-points, bands at 7 k-points, spin-polarised): 6.2 min on 16 vCPUs (AMD EPYC).", "HSE06 single point (9 atoms, 192 k-points, spin-polarised): 2.2 min on 16 vCPUs (AMD EPYC).", "Together these used 2.2 vCPU-hours."]}}